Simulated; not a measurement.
{"formula": "Sr2SnGe2", "space_group": "Cmmm", "property": "Mössbauer parameters", "of": {"nucleus": "119Sn"}, "method": {"name": "r²SCAN", "program": "our DFT code", "known_error": "In our tests its isomer shifts missed 27 measured ones by 0.12 mm/s on average, and its splittings were typically a quarter off, and too large for tin(II)."}, "notes": ["The parameters are for atoms at rest. Velocities are for the γ ray of 23.87 keV. The splitting has the sign of eQVzz, for the excited level's tabulated quadrupole moment Q of −132 mb (Stone, IAEA, INDC(NDS)-0833, 2021).", "The isomer shift is against CaSnO₃ or SnO₂, from the density at the nucleus by a straight line that is fitted to the measured shifts of 27 sites. How well it ranks similar crystals hasn't been tested.", "Spin–orbit coupling is left out, which can move the gradients at and beside Sn. In our tests it moved some heavy elements' by next to nothing, and Bi's in Bi₂Se₃ by over half."], "caution": "The crystal's structure or ground state is in some doubt; see the notes after the results.", "values": {"sites": {"Sn": {"isomer_shift_mm_per_s": 2.43, "quadrupole_splitting_mm_per_s": 2.11, "Vzz_1e21_V_per_m2": -23.3, "asymmetry": 0.77, "Vzz_axis": "along c"}}}, "structure": {"cell": {"a": 4.022, "b": 14.984, "c": 4.685}, "sites": [["Sr", "4i", 0, 0.1283, 0], ["Sn", "2c", 0.5, 0, 0.5], ["Ge", "4j", 0, 0.3, 0.5]], "relaxed_in": "r²SCAN", "starting_structure": "a guess, made by putting other elements into another crystal's structure, and relaxing or resizing it with learned potentials"}, "ground_state": {"method": "r²SCAN", "program": "our DFT code", "energy_above_hull_meV_per_atom": 36, "magnetic_order": "none"}, "repeats": [{"of": "a Mössbauer calculation", "report": ["Mössbauer parameters of ¹¹⁹Sn, by VASP in r²SCAN, for the crystal at rest and without moments. Every atom is held where it was in our DFT code's calculation of the quadrupole splitting.", "Sn: quadrupole splitting +2.08 mm/s, from Vzz = −22.9 along c and η = 0.78.", "Vzz is in 10²¹ V/m², and the splitting is for Q = −132 mb.", "Spin–orbit coupling is left out, which can move the gradients at and beside Sn.", "By ABINIT in r²SCAN, with every atom held where it was in our DFT code's calculation, the isomer shift of ¹¹⁹Sn is +2.43 mm/s at Sn. ABINIT freezes the core electrons, so it has a straight-line calibration of its own, which misses 27 measured sites by 0.12 mm/s on average.", "ABINIT's shift is for our DFT code's structure, and comes from a line of its own, fitted to nearly the same measured crystals. The number of sites follows from the structure, which the repeat holds, so it isn't checked."]}], "notes_on_the_results": {"notes": ["By Löwdin's projections, Sn's valence shell holds 1.47 s and 2.67 p electrons, of which the p orbital along the axis of Vzz holds 1.11 electrons, and the two across it 0.78 each on average. These counts move charge from anions to cations, so they compare only between sites with like neighbours, and to about 0.03 electron. In our tests such counts followed large changes of a gradient, but not always those of about 10%. In a few test crystals an s electron was worth about +3.6 mm/s of shift, and a p electron −0.4.", "The remaining notes are on the crystal's structure and ground state.", "Learned potentials relaxed some other structures of this formula and put them higher, and DFT didn't calculate them, so one may still be lower."]}, "run_times": {"this_property": ["Our DFT code, r²SCAN single point with electric field gradients (5 atoms, 2,880 k-points): 11 s on 16 vCPUs (AMD EPYC).", "Our DFT code, r²SCAN single point with electric field gradients (5 atoms, 1,512 k-points): 33 s on 4 vCPUs (Intel Xeon).", "Our DFT code, r²SCAN single point (5 atoms, 672 k-points): 25 s on 4 vCPUs (Intel Xeon).", "Together these used 6.8 vCPU-minutes."]}}